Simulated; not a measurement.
{"molecule": "WF2Cl2", "what": "How dichlorodifluorotungsten ionises, takes up an electron and breaks into ions, in the gas", "formula": "Cl2F2W", "about": "Each species is calculated as one molecule in vacuum, in its lowest form found. Molecules are chosen to fill series, and some have never been made.", "series": ["The ions of MF2Cl2, in the gas", "The ions of WCl2X2, in the gas", "The ions of WFₙCl2, in the gas", "The ions of WF₄₋ₙClₙ, in the gas", "The ions of WF2Clₙ, in the gas", "Ions by the loss of F from MF2Cl2, in the gas", "Ions by the loss of X from WCl2X2, in the gas", "Ions by the loss of F from WFₙCl2, in the gas", "Ions by the loss of F from WF₄₋ₙClₙ, in the gas", "Ions by the loss of F from WF2Clₙ, in the gas", "Ions by the loss of Cl from MF2Cl2, in the gas", "Ions by the loss of Cl from WCl2X2, in the gas", "Ions by the loss of Cl from WFₙCl2, in the gas", "Ions by the loss of Cl from WF₄₋ₙClₙ, in the gas", "Ions by the loss of Cl from WF2Clₙ, in the gas"], "method": {"program": "PySCF 2.15.1, with density fitting. Our own code converges most of its orbitals, by direct minimisation, moves the atoms, and does some of its sums in a faster order.", "structures": "Relaxed in ωB97X-D3(BJ) and def2-TZVP (def2-SVP on C and H past 12 atoms), with core potentials beyond Kr, and with diffuse s and p functions for an anion. Differences of its forces gave the harmonic vibrations. Hirshfeld's charges and spins rest on spherical, spin-restricted Hartree–Fock atoms in their ground configurations, with fractional fillings.", "search": "A neutral's shapes, conformers and spins were searched with the learned potential OrbMol-v2, and then with DFT. Each ion was relaxed in its likely spins, first in def2-SVP, from the neutral's structure, from forms that the potential proposed and, with up to 8 atoms, from stretched and bent ones. It's the lowest form that any start reached, even if its bonds changed. Other isomers weren't searched for, and may lie lower.", "energies": "Differences of single points on those structures, with all electrons and scalar relativity (X2C), in x2c-TZVPPall with diffuse s, p and d functions (on H, x2c-TZVPall with a diffuse s). Each electronic state is the lowest found in ωB97X-D3(BJ), and the other methods start from it. Open shells are unrestricted, and so is a singlet where that was found to lower it. The main method is ωB97M-V, whose VV10 term is added after convergence, and B2GP-PLYP is a double hybrid. Each species has the spin that is lowest in ωB97M-V, unless all three other functionals put another lower. PBE0, and r²SCAN more so, tend to spread a hole or an extra electron too widely, which makes such ions too stable. An anion counts only if it holds its electron, in ωB97M-V and at its own structure, since the energy of one that doesn't depends on the basis.", "CCSD(T)": "On BHandHLYP's determinant of the same state, in x2c-QZVPPall with diffuse s to f functions (on H, x2c-TZVPPall with diffuse s and p). The empty orbitals are cut to the natural ones with fillings over about 10⁻⁴, and MP2 adds the rest. The valence is correlated, with the outer core of groups 1 to 12 and the filled d shell of groups 13 and 14. It isn't extrapolated to a complete basis.", "shared_terms": "Every method's value includes the same spin–orbit shift, from two-component X2C with Boettger's screening, in a split-valence basis, with 30% exact and 70% non-collinear Slater exchange, whose spin part is scaled where a transition metal's spin would otherwise change. In tests that scaling itself lowered a state by up to 0.14 eV (2% of an ionisation energy), and which states had it isn't recorded. The shift can also miss much of a degenerate level's lowering, which matters most in small radicals of heavy metals. Adiabatic values and thresholds are for 0 K, with the same unscaled zero-point energies. Vertical ones have none. An affinity is positive where the anion lies below the neutral."}, "checks_against_measurements": ["On 24 measured vertical ionisation energies of transition metals' compounds (d⁰ and d¹⁰ halides and oxides, metallocenes and two carbonyls), ωB97M-V is off by a mean of 0.22 eV (2.3%), which passes the limit of 5% that was set beforehand, as do its trends. It had no case like this one, so this counts as unchecked.", "On 23 measured adiabatic ionisation energies of transition metals' compounds (small oxides, carbonyls, Cp compounds and three monofluorides), ωB97M-V is off by a mean of 0.22 eV (2.9%), which passes the limit of 5% that was set beforehand, as do its trends. It had no case like this one, so this counts as unchecked.", "On 36 measured adiabatic electron affinities of transition metals' compounds (mostly oxides and carbonyls, with only two halides), ωB97M-V is off by a mean of 0.20 eV (9.8%), which passes the limit of 12% that was set beforehand, as do its trends. It had no case like this one, so this counts as unchecked.", "On 14 measured vertical detachment energies (two thirds of them of metal halides' closed-shell anions), ωB97M-V is off by a mean of 0.13 eV (2.7%), but that is too few to judge. It gave no value for 1 more. Its mean signed error is -2.0%, and its largest is 0.22 eV. Its differences between related molecules are 17% off, and 5 of the 5 that are clearly not zero have the right sign. The other methods' mean errors are PBE0-D3(BJ) 11.1% on 14, r²SCAN-D4 15.0% on 14, B2GP-PLYP-D3(BJ) 5.4% on 14, CCSD(T) 1.2% on 14.", "On 16 measured thresholds of dissociative ionisation (of halomethanes, three hydrides and three carbonyls), ωB97M-V is off by a mean of 0.25 eV (2.1%), which passes the limit of 3% that was set beforehand, as do its trends. It had no case like this one, so this counts as unchecked.", "Vertical affinities and the other thresholds have no check of their own."], "check_of_the_search": "120 of these molecules, of up to 25 atoms, were drawn at random and calculated again from other starts, with twice the search. Of 63 main-group ones, 59 kept their ionisation energies and adiabatic affinity within 0.05 eV (about 0.5% of an ionisation energy), and in 1 a value changed by over 0.2 eV or only one search found the ion. Of 57 with a transition metal, 54 kept their ionisation energies and adiabatic affinity within 0.05 eV (about 0.5% of an ionisation energy), and in none a value changed by over 0.2 eV or only one search found the ion.", "check_in_a_second_code": "Psi4 1.11 repeated ωB97M-V's single points for 56 small molecules drawn at random, from its own first guess and with no search for the electronic state. Of 99 adiabatic ionisation energies and affinities, 88 agree within 0.02 eV (about 0.2% of an ionisation energy, or 1% of an affinity), and 9 differ by over 0.1 eV. In 8 of those Psi4's total energies are the higher, as they would be if it stopped in a higher state. The median difference is 0.3 meV. ", "doubts": ["Some of these results are doubtful; see the notes after them."], "ionisation": {"vertical_ionisation_energy": {"eV": {"ωB97M-V": 8.76, "PBE0-D3(BJ)": 8.65, "r²SCAN-D4": 8.42, "B2GP-PLYP-D3(BJ)": 8.5, "CCSD(T)": 8.59}, "agreement": "They agree on its sign, and span 0.34 eV (4% of ωB97M-V's).", "of_which_eV": {"spin–orbit": -0.02}}, "adiabatic_ionisation_energy": {"eV": {"ωB97M-V": 8.31, "PBE0-D3(BJ)": 8.17, "r²SCAN-D4": 7.99, "B2GP-PLYP-D3(BJ)": 8.11, "CCSD(T)": 8.22}, "agreement": "They agree on its sign, and span 0.32 eV (4% of ωB97M-V's).", "of_which_eV": {"zero-point": 0.04, "spin–orbit": 0.0}}, "the_ion's_relaxation_from_the_neutral's_structure_in_ωB97M-V_eV": -0.52, "the_orbital_that_is_emptied_in_ωB97M-V": {"percent_on": {"W 5d": 66, "Cl 3p": 18, "F 2p": 12, "beyond the free atoms' filled and partly filled shells": 4}, "rms_radius_Å": 1.5, "without_that_electron_it_is_a": "doublet"}}, "attachment": {"vertical_electron_affinity": {"eV": {"ωB97M-V": 1.22, "PBE0-D3(BJ)": 1.07, "r²SCAN-D4": 0.9, "B2GP-PLYP-D3(BJ)": 1.07, "CCSD(T)": 1.14}, "agreement": "They agree on its sign, and span 0.32 eV (26% of ωB97M-V's).", "of_which_eV": {"spin–orbit": 0.25}}, "adiabatic_electron_affinity": {"eV": {"ωB97M-V": 2.61, "PBE0-D3(BJ)": 2.34, "r²SCAN-D4": 2.33, "B2GP-PLYP-D3(BJ)": 2.53, "CCSD(T)": 2.67}, "agreement": "They agree on its sign, and span 0.34 eV (13% of ωB97M-V's).", "of_which_eV": {"zero-point": 0.0, "spin–orbit": 0.06}}, "anion's_vertical_detachment_energy": {"eV": {"ωB97M-V": 2.96, "PBE0-D3(BJ)": 2.8, "r²SCAN-D4": 2.57, "B2GP-PLYP-D3(BJ)": 2.91, "CCSD(T)": 2.98}, "agreement": "They agree on its sign, and span 0.41 eV (14% of ωB97M-V's).", "of_which_eV": {"spin–orbit": -0.11}}, "the_ion's_relaxation_from_the_neutral's_structure_in_ωB97M-V_eV": -1.58, "the_extra_electron's_orbital_in_the_relaxed_anion_in_ωB97M-V": {"percent_on": {"W 5d": 76, "Cl 3p": 17, "W 6s": 5}, "rms_radius_Å": 1.6, "note": "One of the two states is a broken-symmetry singlet, which can make this orbital too local.", "without_that_electron_it_is_a": "singlet"}}, "breaking": {"a_threshold_is": "The least energy that an electron has to bring, for two parts at rest in their lowest forms. An ion can appear later than that, since no barrier or rate of breaking is calculated, and attachment happens only at the molecule's resonances, which aren't calculated either. A negative threshold means that the step gives out energy. To break a bond into neutrals or an ion pair, an electron usually has to excite the molecule first, which can take several eV more than the energy given. Only the breaks that are listed were calculated, and another, such as one within a ligand or the loss of H2 or HX, may need less.", "breaks": [{"parts": [{"species": "WFCl2", "name": "dichlorofluorotungsten", "spins": {"WFCl2": "quartet", "WFCl2⁺": "triplet", "WFCl2⁻": "quintet"}, "in_ωB97M-V_eV": {"adiabatic ionisation energy": 8.34, "adiabatic electron affinity": 1.49}}, {"species": "F", "name": "fluorine atom", "spins": {"F": "doublet", "F⁺": "triplet", "F⁻": "singlet"}, "in_ωB97M-V_eV": {"adiabatic ionisation energy": 17.43, "adiabatic electron affinity": 3.34}}], "thresholds": [{"bond dissociation energy at 0 K": "WF2Cl2 → WFCl2 + F", "eV": {"ωB97M-V": 5.03, "PBE0-D3(BJ)": 4.92, "r²SCAN-D4": 5.16, "B2GP-PLYP-D3(BJ)": 5.03, "CCSD(T)": 4.94}, "agreement": "They agree on its sign, and span 0.24 eV (5% of ωB97M-V's).", "of_which_eV": {"zero-point": -0.05, "spin–orbit": 0.05}}, {"dissociative ionisation": "e⁻ + WF2Cl2 → WFCl2⁺ + F + 2 e⁻", "eV": {"ωB97M-V": 13.37, "PBE0-D3(BJ)": 13.2, "r²SCAN-D4": 13.29, "B2GP-PLYP-D3(BJ)": 13.24, "CCSD(T)": 13.26}, "agreement": "They agree on its sign, and span 0.17 eV (1% of ωB97M-V's).", "of_which_eV": {"zero-point": -0.04, "spin–orbit": -0.04}, "dissociation_energy_of_WF2Cl2⁺_into_these_in_ωB97M-V_eV": 5.06}, {"dissociative ionisation": "e⁻ + WF2Cl2 → WFCl2 + F⁺ + 2 e⁻", "eV": {"ωB97M-V": 22.46, "PBE0-D3(BJ)": 22.35, "r²SCAN-D4": 22.69, "B2GP-PLYP-D3(BJ)": 22.4, "CCSD(T)": 22.26}, "agreement": "They agree on its sign, and span 0.43 eV (2% of ωB97M-V's).", "of_which_eV": {"zero-point": -0.05, "spin–orbit": 0.05}, "dissociation_energy_of_WF2Cl2⁺_into_these_in_ωB97M-V_eV": 14.15}, {"dissociative attachment": "e⁻ + WF2Cl2 → WFCl2⁻ + F", "eV": {"ωB97M-V": 3.54, "PBE0-D3(BJ)": 3.46, "r²SCAN-D4": 3.74, "B2GP-PLYP-D3(BJ)": 3.61, "CCSD(T)": 3.42}, "agreement": "They agree on its sign, and span 0.32 eV (9% of ωB97M-V's).", "of_which_eV": {"zero-point": -0.08, "spin–orbit": 0.06}, "dissociation_energy_of_WF2Cl2⁻_into_these_in_ωB97M-V_eV": 6.15}, {"dissociative attachment": "e⁻ + WF2Cl2 → WFCl2 + F⁻", "eV": {"ωB97M-V": 1.69, "PBE0-D3(BJ)": 1.7, "r²SCAN-D4": 1.88, "B2GP-PLYP-D3(BJ)": 1.68, "CCSD(T)": 1.59}, "agreement": "They agree on its sign, and span 0.29 eV (17% of ωB97M-V's).", "of_which_eV": {"zero-point": -0.05, "spin–orbit": 0.05}, "dissociation_energy_of_WF2Cl2⁻_into_these_in_ωB97M-V_eV": 4.31}, {"ion pair": "e⁻ + WF2Cl2 → WFCl2⁺ + F⁻ + e⁻", "eV": {"ωB97M-V": 10.03, "PBE0-D3(BJ)": 9.98, "r²SCAN-D4": 10.0, "B2GP-PLYP-D3(BJ)": 9.89, "CCSD(T)": 9.92}, "agreement": "They agree on its sign, and span 0.14 eV (1% of ωB97M-V's).", "of_which_eV": {"zero-point": -0.04, "spin–orbit": -0.04}}]}, {"parts": [{"species": "WF2Cl", "name": "chlorodifluorotungsten", "spins": {"WF2Cl": "quartet", "WF2Cl⁺": "triplet", "WF2Cl⁻": "triplet"}, "in_ωB97M-V_eV": {"adiabatic ionisation energy": 8.41, "adiabatic electron affinity": 1.35}}, {"species": "Cl", "name": "chlorine atom", "spins": {"Cl": "doublet", "Cl⁺": "triplet", "Cl⁻": "singlet"}, "in_ωB97M-V_eV": {"adiabatic ionisation energy": 12.99, "adiabatic electron affinity": 3.59}}], "thresholds": [{"bond dissociation energy at 0 K": "WF2Cl2 → WF2Cl + Cl", "eV": {"ωB97M-V": 3.74, "PBE0-D3(BJ)": 3.72, "r²SCAN-D4": 3.87, "B2GP-PLYP-D3(BJ)": 3.76, "CCSD(T)": 3.62}, "agreement": "They agree on its sign, and span 0.25 eV (7% of ωB97M-V's).", "of_which_eV": {"zero-point": -0.03, "spin–orbit": 0.0}}, {"dissociative ionisation": "e⁻ + WF2Cl2 → WF2Cl⁺ + Cl + 2 e⁻", "eV": {"ωB97M-V": 12.15, "PBE0-D3(BJ)": 12.11, "r²SCAN-D4": 12.12, "B2GP-PLYP-D3(BJ)": 12.09, "CCSD(T)": 12.04}, "agreement": "They agree on its sign, and span 0.11 eV (1% of ωB97M-V's).", "of_which_eV": {"zero-point": -0.01, "spin–orbit": -0.07}, "dissociation_energy_of_WF2Cl2⁺_into_these_in_ωB97M-V_eV": 3.84}, {"dissociative ionisation": "e⁻ + WF2Cl2 → WF2Cl + Cl⁺ + 2 e⁻", "eV": {"ωB97M-V": 16.72, "PBE0-D3(BJ)": 16.7, "r²SCAN-D4": 16.9, "B2GP-PLYP-D3(BJ)": 16.65, "CCSD(T)": 16.52}, "agreement": "They agree on its sign, and span 0.38 eV (2% of ωB97M-V's).", "of_which_eV": {"zero-point": -0.03, "spin–orbit": 0.03}, "dissociation_energy_of_WF2Cl2⁺_into_these_in_ωB97M-V_eV": 8.41}, {"dissociative attachment": "e⁻ + WF2Cl2 → WF2Cl⁻ + Cl", "eV": {"ωB97M-V": 2.39, "PBE0-D3(BJ)": 2.55, "r²SCAN-D4": 2.68, "B2GP-PLYP-D3(BJ)": 2.41, "CCSD(T)": 2.22}, "agreement": "They agree on its sign, and span 0.46 eV (19% of ωB97M-V's).", "of_which_eV": {"zero-point": -0.05, "spin–orbit": -0.02}, "dissociation_energy_of_WF2Cl2⁻_into_these_in_ωB97M-V_eV": 5.0}, {"dissociative attachment": "e⁻ + WF2Cl2 → WF2Cl + Cl⁻", "eV": {"ωB97M-V": 0.15, "PBE0-D3(BJ)": 0.2, "r²SCAN-D4": 0.3, "B2GP-PLYP-D3(BJ)": 0.25, "CCSD(T)": 0.1}, "agreement": "They agree on its sign, and span 0.20 eV (133% of ωB97M-V's).", "of_which_eV": {"zero-point": -0.03, "spin–orbit": 0.04}, "dissociation_energy_of_WF2Cl2⁻_into_these_in_ωB97M-V_eV": 2.76}, {"ion pair": "e⁻ + WF2Cl2 → WF2Cl⁺ + Cl⁻ + e⁻", "eV": {"ωB97M-V": 8.56, "PBE0-D3(BJ)": 8.59, "r²SCAN-D4": 8.54, "B2GP-PLYP-D3(BJ)": 8.58, "CCSD(T)": 8.51}, "agreement": "They agree on its sign, and span 0.08 eV (1% of ωB97M-V's).", "of_which_eV": {"zero-point": -0.01, "spin–orbit": -0.03}}]}], "notes": ["In ωB97M-V the lowest dissociative ionisation here is e⁻ + WF2Cl2 → WF2Cl⁺ + Cl + 2 e⁻, at 12.15 eV. It's the lowest in the other methods too.", "In ωB97M-V the lowest dissociative attachment here is e⁻ + WF2Cl2 → WF2Cl + Cl⁻, at 0.15 eV. It's the lowest in the other methods too."]}, "structures": [{"species": "WF2Cl2", "spin": "triplet", "⟨S²⟩_in_ωB97M-V": 2.01, "spins_relaxed": ["singlet", "triplet"], "electronic_energies_of_other_low_spins_over_this_one_eV": {"singlet": {"ωB97M-V": 0.15, "PBE0-D3(BJ)": 0.23, "r²SCAN-D4": 0.1, "B2GP-PLYP-D3(BJ)": 0.17}}, "starts_relaxed": {"by the learned potential": 34, "by DFT": 10}, "in_ωB97X-D3(BJ)": {"parts": [{"part": "W", "count": 1, "Hirshfeld_charge_e": 0.69, "Hirshfeld_spin": 1.53}, {"part": "F", "count": 2, "distances_Å": {"W–F": 1.864}, "Hirshfeld_charge_e": -0.2, "Hirshfeld_spin": 0.09}, {"part": "Cl", "count": 2, "distances_Å": {"W–Cl": 2.255}, "Hirshfeld_charge_e": -0.14, "Hirshfeld_spin": 0.14}], "angles_degrees": {"Cl–W–Cl": [102], "Cl–W–F": [110], "F–W–F": [114]}, "zero_point_energy_eV": 0.168, "harmonic_wavenumbers_cm⁻¹": "74 82 98 105 153 416 424 664 693", "atoms_Å": "W 0.000 0.000 0.000; F 0.628 -1.575 -0.775; F 1.109 1.471 -0.285; Cl -0.333 -0.305 2.209; Cl -2.088 0.452 -0.722"}}, {"species": "WF2Cl2⁺", "spin": "doublet", "⟨S²⟩_in_ωB97M-V": 0.75, "spins_relaxed": ["doublet", "quartet"], "starts_relaxed": {"by the learned potential": 26, "by DFT": 10}, "in_ωB97X-D3(BJ)": {"parts": [{"part": "W", "count": 1, "Hirshfeld_charge_e": 0.95, "Hirshfeld_spin": 0.73}, {"part": "F", "count": 2, "distances_Å": {"W–F": 1.797}, "Hirshfeld_charge_e": -0.08, "Hirshfeld_spin": 0.03}, {"part": "Cl", "count": 2, "distances_Å": {"W–Cl": 2.172}, "Hirshfeld_charge_e": 0.11, "Hirshfeld_spin": 0.11}], "angles_degrees": {"Cl–W–Cl": [109], "Cl–W–F": [104, 105], "F–W–F": [129]}, "zero_point_energy_eV": 0.206, "harmonic_wavenumbers_cm⁻¹": "88 152 172 175 192 489 497 780 786", "atoms_Å": "W 0.000 0.000 0.000; F -0.705 -1.641 -0.198; F -0.738 1.465 0.734; Cl 1.822 -0.319 1.137; Cl 0.521 0.608 -2.018"}}, {"species": "WF2Cl2⁻", "spin": "doublet", "⟨S²⟩_in_ωB97M-V": 0.75, "spins_relaxed": ["doublet", "quartet"], "electronic_energies_of_other_low_spins_over_this_one_eV": {"quartet": {"ωB97M-V": 0.19, "PBE0-D3(BJ)": 0.01, "r²SCAN-D4": 0.09, "B2GP-PLYP-D3(BJ)": 0.19}}, "starts_relaxed": {"by the learned potential": 44, "by DFT": 20}, "in_ωB97X-D3(BJ)": {"parts": [{"part": "W", "count": 1, "Hirshfeld_charge_e": 0.16, "Hirshfeld_spin": 0.85}, {"part": "F", "count": 2, "distances_Å": {"W–F": 1.858}, "Hirshfeld_charge_e": -0.23, "Hirshfeld_spin": 0.0}, {"part": "Cl", "count": 2, "distances_Å": {"W–Cl": 2.358}, "Hirshfeld_charge_e": -0.35, "Hirshfeld_spin": 0.08}], "angles_degrees": {"Cl–W–Cl": [180], "Cl–W–F": [90], "F–W–F": [180]}, "zero_point_energy_eV": 0.169, "harmonic_wavenumbers_cm⁻¹": "81 124 142 198 218 325 326 645 669", "atoms_Å": "W 0.000 0.000 0.000; F -0.272 -1.807 -0.334; F 0.272 1.807 0.334; Cl 1.144 -0.539 1.991; Cl -1.144 0.539 -1.991"}}], "notes_on_the_results": {"doubts": ["The singlet of WFCl2⁺ lies too close to its triplet to be sure of its spin.", "The triplet of WFCl2⁻ lies too close to its quintet to be sure of its spin.", "The singlet of WF2Cl⁺ lies too close to its triplet to be sure of its spin.", "In the reference determinant of B2GP-PLYP-D3(BJ), WF2Cl2⁻ at the neutral's structure is a mixture of spins (⟨S²⟩ is 0.97, against 0.75 for a pure doublet), which makes B2GP-PLYP-D3(BJ) less sure.", "In ωB97M-V, WF2Cl2 at the anion's structure is a mixture of spins (⟨S²⟩ is 0.57, against 0.00 for a pure singlet), and no energy is corrected for that."]}, "run_times": ["search over shapes, conformers and spins, with the learned potential OrbMol-v2, 3 runs (4 to 5 atoms): 11 to 18 s each on 4 vCPUs (AMD EPYC).", "ωB97X-D3(BJ) relaxations of a neutral species, with its vibrations, and its single points in four functionals and with spin–orbit coupling, and its ions at that structure, its Hartree–Fock orbitals and its dipole in small fields, in PySCF (5 atoms): 1,206 s on 8 vCPUs (AMD EPYC).", "CCSD(T) in a quadruple-zeta basis, in PySCF, 18 runs (4 to 5 atoms): 278 to 1,937 s each on 16 vCPUs (AMD EPYC, Intel Xeon).", "search over the ions' shapes, conformers and spins, with the learned potential OrbMol-v2, 3 runs (4 to 5 atoms): 28 to 31 s each on 4 vCPUs (AMD EPYC, Intel Xeon).", "ωB97X-D3(BJ) relaxations of a cation, with its vibrations, and its single points in four functionals and with spin–orbit coupling, in PySCF (5 atoms): 472 s on 8 vCPUs (AMD EPYC).", "ωB97X-D3(BJ) relaxations of an anion, with its vibrations, and its single points in four functionals and with spin–orbit coupling, in PySCF (5 atoms): 1,920 s on 8 vCPUs (AMD EPYC).", "ωB97X-D3(BJ) relaxations of a neutral species, with its vibrations, and its single points in four functionals and with spin–orbit coupling, and its ions at that structure, its Hartree–Fock orbitals and its dipole in small fields, in PySCF, 4 runs (1 to 4 atoms): 14 to 1,036 s each on 4 vCPUs (AMD EPYC).", "ωB97X-D3(BJ) relaxations of a cation, with its vibrations, and its single points in four functionals and with spin–orbit coupling, in PySCF, 4 runs (1 to 4 atoms): 10 to 891 s each on 4 vCPUs (AMD EPYC).", "ωB97X-D3(BJ) relaxations of an anion, with its vibrations, and its single points in four functionals and with spin–orbit coupling, in PySCF, 4 runs (1 to 4 atoms): 13 to 1,426 s each on 4 vCPUs (AMD EPYC).", "CCSD(T) in a quadruple-zeta basis, in PySCF, 6 runs (1 atoms): 6 to 10 s each on 4 vCPUs (AMD EPYC).", "a repeat of two charges' ωB97M-V single points, for the orbital between them, in PySCF (5 atoms): 97 s on 8 vCPUs (AMD EPYC)."]}